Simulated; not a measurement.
{"formula": "Rb2KUCl8", "space_group": "P2/m", "property": "band gap", "method": {"name": "HSE06, without phonons or spin–orbit coupling", "program": "dft", "known_error": "We have no test on such magnets, and in our tests on four magnetic dioxides of actinides HSE06 missed the measured gap by 0.3 eV on average."}, "notes": ["The least direct gap is taken within one spin.", "Spin–orbit coupling, which is left out, splits a partly filled f shell, and may change this gap markedly.", "Coordinates of k are in the reciprocal axes of the conventional cell.", "The remaining notes are on the crystal's structure and ground state.", "The ground state's moments on uranium are the spins alone, without the orbital moments that spin–orbit coupling brings. The real moments on uranium, and their order, may be quite different, or they may vanish.", "r²SCAN+U can choose the wrong magnetic order, or give one to a crystal that really has none."], "caution": "The crystal's structure or ground state is in some doubt; see the notes after the results.", "values": {"band_gap_eV": 2.08, "gap_type": "indirect, but nearly direct", "valence_top_at": "zone-boundary point k = (0, 0.5, 0)", "conduction_bottom_at": "zone-boundary point k = (0, 0, 0.5)", "least_direct_gap_eV": 2.11, "least_direct_gap_at": "zone-boundary point k = (0, 0.5, 0)", "band_gap_with_spin_orbit_eV": null, "sizes_of_the_largest_moments_within_atomic_spheres_μB": {"U": 1.06}}, "structure": {"cell": {"a": 6.08, "b": 9.555, "c": 7.891, "beta": 89.93}, "sites": [["Rb", "2i", 0, 0.2371, 0], ["K", "1g", 0.5, 0, 0.5], ["U", "1h", 0.5, 0.5, 0.5], ["Cl", "2m", 0.1605, 0, 0.2346], ["Cl", "2n", 0.276, 0.5, 0.2255], ["Cl", "4o", 0.2579, 0.3105, 0.6231]], "relaxed_in": "r²SCAN+U (U = 1 eV on uranium)", "starting_structure": "a calculated one from the Alexandria database"}, "ground_state": {"method": "r²SCAN+U", "program": "dft", "energy_above_hull_meV_per_atom": 84, "band_gap_eV": 1.01, "band_gap_with_spin_orbit_eV": 0.87, "magnetic_order": "ferromagnetic", "kind_of_order_is_decided_in_this_method": false}, "notes_on_the_results": {"notes": ["Both edges belong to the majority spin.", "HSE06 with spin–orbit coupling isn't set up here for magnets. The change that the coupling makes in r²SCAN+U would leave a gap of 1.94 eV, but what it does to this partly filled shell there needn't hold in HSE06.", "The remaining notes are on the crystal's structure and ground state.", "The crystal's relaxation moved far from the starting structure.", "The magnetic order is undecided, since the lowest states are too close to rank with confidence."]}, "run_times": {"this_property": ["HSE06 single point with band energies (12 atoms, 24 k-points, bands at 6 k-points, spin-polarised): 8.4 min on 16 vCPUs (Intel Xeon).", "HSE06 single point with band energies (12 atoms, 24 k-points, bands at 6 k-points, spin-polarised): 4.7 min on 32 vCPUs (Intel Xeon).", "PBEsol+U single point, 2 runs (12 atoms, 8 k-points, spin-polarised): 28 to 36 s each on 4 vCPUs (Intel Xeon).", "PBEsol+U search for the lowest filling of the orbitals (12 atoms, 8 k-points, spin-polarised, light settings): 4.1 min on 4 vCPUs (Intel Xeon).", "Together these used 5.1 vCPU-hours."]}}